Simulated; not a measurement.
{"formula": "C16H8In2O10", "space_group": "I4_122", "property": "surface energy and band edges", "of": {"face": "(1 1 0)", "terminations": ["In, with 2 O at 0.18 Å beneath it as cut", "2 O, with C2O2 at 0.86 Å beneath it as cut"]}, "method": {"name": "r²SCAN+rVV10 on a slab", "program": "dft"}, "notes": ["The cut breaks 2.9 In–O (2.13 to 2.18 Å) bonds per nm², for the two new faces together.", "The slab's two sides differ, so its energy and stress are their means, and any pair of numbers is in the order of the terminations.", "The slab is bare and stoichiometric. A learned potential (PET-OMat) chose its cut.", "The remaining notes are on the crystal's structure and ground state.", "The gap in r²SCAN+rVV10 is typically 20 to 30% too narrow, by our tests."], "caution": "Some of these results are doubtful; see the notes after them.", "structure": {"cell": {"a": 15.53, "c": 12.377}, "sites": [["In", "8e", 0.1857, 0.8143, 0], ["H", "8c", 0, 0, 0.1257], ["H", "8f", 0.6864, 0.25, 0.125], ["H", "16g", 0.0641, 0.6228, 0.8261], ["C", "8c", 0, 0, 0.213], ["C", "8c", 0, 0, 0.4403], ["C", "16g", 0.0368, 0.5678, 0.8678], ["C", "16g", 0.0388, 0.5668, 0.9803], ["C", "16g", 0.0842, 0.6368, 0.0403], ["O", "8f", 0.7482, 0.25, 0.125], ["O", "16g", 0.095, 0.7074, 0.992], ["O", "16g", 0.1091, 0.6181, 0.1347]], "relaxed_in": "r²SCAN+rVV10", "starting_structure": "a measured one from the Crystallography Open Database", "slab": {"atoms": 144, "thickness_A": 22.0, "surface_cell": {"a": 12.38, "b": 12.61, "gamma": 60.6}}}, "values": {"mean_surface_energy_J_per_m2": null, "ionisation_energy_eV": null, "electron_affinity_eV": null}, "ground_state": {"method": "r²SCAN+rVV10", "program": "dft", "energy_above_hull_meV_per_atom": 179, "magnetic_order": "none"}, "notes_on_the_results": {"notes": ["As cut, the slab has an electric field inside, from a polar cut or from charge that passes between its sides, and it wasn't relaxed. Another termination of this face needn't have one. Such a field tilts a slab's levels, and makes its energy depend on its thickness. So its figures are unreliable, and none is given as a value."], "on_the_method": {"known_error": "None applies, since it gives no value."}}, "run_times": {"this_property": ["The learned potential PET-OMat, first guess at the structure, which DFT may not use (72 atoms): 18 s on 4 vCPUs (AMD EPYC).", "The learned potential PET-OMat, screening and relaxations of candidate slabs, 7 runs: from 9 s (at most 128 atoms) to 15 min (at most 200 atoms, 5 faces) on 16 vCPUs, summing to 42 min.", "r²SCAN+rVV10 relaxation in a fixed cell, 7 runs (cell with vacuum): from 68 s (72 atoms, 4 k-points, 11 steps) to 7.0 min (144 atoms, 9 k-points, 20 steps) on 16 vCPUs (AMD EPYC), summing to 25 min.", "r²SCAN+rVV10 single point, 21 runs: from 19 s (72 atoms, 12 k-points) to 15 min (216 atoms, 15 k-points, cell with vacuum) on 16 vCPUs, summing to 73 min.", "r²SCAN+rVV10 single point with band energies, 3 runs: from 11 s (72 atoms, 2×2×2 k-mesh, bands at 1 k-point) to 5.5 min (144 atoms, 25 k-points, bands at 14 k-points, cell with vacuum) on 16 vCPUs (AMD EPYC), summing to 11 min.", "HSE06 single point with band energies (72 atoms, 2×2×2 k-mesh, bands at 3 k-points): 2.1 min on 32 vCPUs (AMD EPYC).", "HSE06 single point, 2 runs (cell with vacuum): 1.8 min (72 atoms, 4 k-points) and 1.9 min (144 atoms, 1 k-point) on 16 vCPUs (AMD EPYC).", "Together these used 42 vCPU-hours.", "These runs were for 6 cuts of its faces together."]}}